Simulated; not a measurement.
{"formula": "NbTe2", "space_group": "P6_3/mmc", "property": "phonon-limited electrical resistivity", "method": {"name": "An attempt at harmonic phonons and their coupling to each spin's electrons by linear response in PBEsol, without spin–orbit coupling", "program": "dft", "known_error": "It leaves out magnons and disorder of the spins, and in our tests it gave 0.24 to 0.79 times the measured resistivities of seven magnets that are ordered at 300 K, and Fe's current a polarisation of 21%, against 77% measured in a film (arXiv:2412.20531)."}, "notes": ["It's in PBEsol since we don't run r²SCAN's linear response on magnets.", "The remaining notes are on the crystal's structure and ground state.", "r²SCAN+rVV10 can give a metal moments that are too large, or that the real one lacks, and can choose the wrong order."], "caution": "The crystal's structure or ground state is in some doubt; see the notes after the results.", "structure": {"cell": {"a": 3.712, "c": 13.801}, "sites": [["Nb", "2b", 0, 0, 0.25], ["Te", "4f", "1/3", "2/3", 0.1185]], "relaxed_in": "r²SCAN+rVV10", "starting_structure": "a guess, made by putting other elements into a known structure and scaling its cell"}, "values": {"resistivity_300K_microohm_cm": null}, "ground_state": {"method": "r²SCAN+rVV10", "program": "dft", "energy_above_hull_meV_per_atom": 0, "magnetic_order": "antiferromagnetic", "kind_of_order_is_decided_in_this_method": false}, "notes_on_the_results": {"notes": ["No value is given. PBEsol loses its moments, so the response would be of another state than the ground state's. Either state may be the real one.", "The remaining notes are on the crystal's structure and ground state.", "The magnetic order is undecided, since the lowest states are too close to rank with confidence."]}, "run_times": {"this_property": ["PBEsol single point (6 atoms, 72 k-points, spin-polarised): 22 s on 4 vCPUs (Intel Xeon).", "PBEsol relaxation, 2 runs (6 atoms): 19 s (300 k-points, 7 steps) and 26 s (784 k-points, 5 steps) on 4 vCPUs (Intel Xeon).", "PBEsol relaxation (6 atoms, 784 k-points, spin-polarised, 2 steps): 7 s on 16 vCPUs (AMD EPYC).", "Together these used 6.3 vCPU-minutes."]}}